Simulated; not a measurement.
{"formula": "LaRhCuGa2", "space_group": "I-4m2", "property": "Bader charges", "method": {"name": "r²SCAN, with Bader's analysis of the density", "program": "our DFT code", "known_error": "In our tests on over 100 crystals, our DFT code's and VASP's mean charges of an element differed by 0.01 e in the median, and by about 0.3 e at most, in perchlorates, where our DFT code's match a calculation with all the electrons."}, "notes": ["A Bader charge is not an oxidation state: in a salt it's usually smaller, and in an alloy it also counts how the atoms share the space.", "Our own script averages the atoms' charges, and gives any maximum of the density on a bond between two like atoms of a non-metal or metalloid to those atoms.", "Electrons between the atoms, as in an electride, count as an atom's unless the density has a maximum there."], "caution": "The crystal's structure or ground state is in some doubt; see the notes after the results.", "values": {"mean_charges_e": {"La": 1.56, "Rh": -0.96, "Cu": -0.35, "Ga": -0.13}, "mean_basin_volumes_Å3": {"La": 22.0, "Rh": 21.2, "Cu": 15.9, "Ga": 17.4}}, "structure": {"cell": {"a": 4.328, "c": 10.013}, "sites": [["La", "2a", 0, 0, 0], ["Rh", "2c", 0, 0.5, 0.25], ["Cu", "2d", 0, 0.5, 0.75], ["Ga", "4e", 0, 0, 0.3678]], "relaxed_in": "r²SCAN", "starting_structure": "a calculated one from the Open Quantum Materials Database"}, "ground_state": {"method": "r²SCAN", "program": "our DFT code", "energy_above_hull_meV_per_atom": 81, "magnetic_order": "none"}, "notes_on_the_results": {"notes": ["The remaining notes are on the crystal's structure and ground state.", "Another structure of this formula, one from OQMD in space group P4/nmm, lies 79 meV per atom below the crystal."]}, "run_times": {"this_property": ["Our DFT code, r²SCAN single point with Bader charges (5 atoms, 972 k-points): 16 s on 4 vCPUs (AMD EPYC)."]}}